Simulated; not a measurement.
{"formula": "NiRuSe4", "space_group": "P2_1/c", "property": "altermagnetism and spin splitting", "method": {"name": "r²SCAN", "program": "dft", "known_error": "Its classing of a given order agreed with a second analysis for all 137 antiferromagnets in our tests, and r²SCAN overstated the largest splitting by 40% in the one metal that we set against photoemission (Yang et al., arXiv:2405.12575)."}, "notes": ["In the calculated order, spins are opposed in all of the Ni–Ni pairs at 4.25 Å and in none at 6.00 Å. The real crystal's pattern can be another.", "A mean splitting is over a k-mesh with points where symmetry allows no splitting, which in our tests made it typically 5% too low, and can hide most of a small one.", "The remaining notes are on the crystal's structure and ground state.", "r²SCAN's large moments can open a gap in a chalcogenide or pnictide of Fe, Co or Ni that is really a metal, as FeSe is, though a real gap may also be over twice as wide.", "r²SCAN can choose the wrong magnetic order, or give one to a crystal that really has none."], "structure": {"cell": {"a": 6.002, "b": 6.006, "c": 6.004, "beta": 90.21}, "sites": [["Ni", "2a", 0, 0, 0], ["Ru", "2d", 0.5, 0, 0.5], ["Se", "4e", 0.1194, 0.115, 0.3866], ["Se", "4e", 0.3871, 0.6204, 0.3789]], "relaxed_in": "r²SCAN", "starting_structure": "a calculated one, made by putting other elements into a structure from the Materials Project or the Crystallography Open Database and relaxing it with the learned potential PET-OMat"}, "values": {"is_altermagnet": true, "largest_spin_moment_within_a_sphere_μB": 1.19, "wave_type": "d", "mean_splitting_in_the_top_1_eV_of_filled_states_eV": 0.081, "mean_splitting_in_the_bottom_1_eV_of_empty_states_eV": 0.072, "largest_splitting_in_those_filled_states_eV": 0.431, "is_clearly_below_other_sorts_of_order": true, "best_other_order_less_best_altermagnet_meV_per_magnetic_atom": 21}, "ground_state": {"method": "r²SCAN", "program": "dft", "energy_above_hull_meV_per_atom": 8, "magnetic_order": "antiferromagnetic"}, "notes_on_the_results": {"notes": ["It is an altermagnet, of d-wave type. No translation or inversion takes one spin's atoms to the other's, but a twofold screw rotation does. So the two spins' bands are split, with a sign that changes across two surfaces through Γ. Of the orders that were searched, the best that isn't an altermagnet lies 21 meV per Ni higher. That compares the best order of each sort on the structure and k-points of the search's rougher runs, and so leaves out what each gains by relaxing. An order that alternates from cell to cell is no altermagnet. For each of the 7 distinct ways to double the cell, the one that is most like this order was also run, with no atom moved from this order's own relaxed structure. The lowest of those, which alternates across the (100) planes, lies 22 meV per Ni higher. The energy that is given for the best other order counts the lowest of the doubled cells too.", "The splittings leave out spin–orbit coupling, and are between each band and the same band of the other spin at its k-point. The largest splitting found in the top 1 eV of the filled states is 0.43 eV, between −1.18 and −0.75 eV from the valence top, at a point near k = (0.33, 0.25, −0.23). Bands are paired in order of energy, which understates a splitting where they cross. Here k is in the reciprocal axes of the conventional cell."]}, "run_times": {"this_property": ["r²SCAN single point, 8 runs (spin-polarised): from 18 s (12 atoms, 128 k-points) to 67 s (24 atoms, 64 k-points) on 16 vCPUs (AMD EPYC), summing to 6.0 min."]}}